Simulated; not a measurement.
{"formula": "Mg2Pd3Zn6", "space_group": "P-1", "property": "plasma frequency and Fermi velocity", "method": {"name": "r²SCAN", "program": "The DFT code and BoltzTraP2 26.3.1", "known_error": "In our tests on 28 metals, its plasma frequencies missed the measured ones by 13% in the median and were mostly too high, most of all in the magnets Fe and FeSn, at 1.7 and 2.6 times the measured."}, "notes": ["BoltzTraP2 interpolated the bands from 5617 irreducible k-points. The sums over the Fermi surface are at 300 K, without spin–orbit coupling. The plasma frequency is Drude's, unscreened. All electrons are taken to have one mean free path λ, which isn't calculated. Correlations that make electrons heavier are left out."], "values": {"plasma_frequency_eV": 6.19, "rms_fermi_velocity_1e5_m_per_s": 9.79, "resistivity_times_mean_free_path_1e-16_ohm_m2": 13.1, "lowest_plasma_frequency_eV": 5.2, "highest_plasma_frequency_eV": 6.85, "resistivity_times_mean_free_path_along_best_axis_1e-16_ohm_m2": 10.9, "resistivity_times_mean_free_path_along_worst_axis_1e-16_ohm_m2": 17.6}, "structure": {"cell": {"a": 4.658, "b": 4.935, "c": 7.311, "alpha": 86.74, "beta": 83.85, "gamma": 76.38}, "sites": [["Mg", "2i", 0.449, 0.0902, 0.1936], ["Pd", "1a", 0, 0, 0], ["Pd", "2i", 0.3235, 0.29, 0.5466], ["Zn", "2i", 0.1202, 0.8186, 0.6192], ["Zn", "2i", 0.1947, 0.649, 0.2696], ["Zn", "2i", 0.2499, 0.4686, 0.9007]], "relaxed_in": "r²SCAN", "starting_structure": "a calculated one from the Alexandria database"}, "ground_state": {"method": "r²SCAN", "program": "dft", "energy_above_hull_meV_per_atom": 57, "magnetic_order": "none"}, "notes_on_the_results": {"notes": ["The plasma frequency is 6.85 eV at 27° from [10−1], 6.40 at 15° from [101] and 5.20 at 10° from b, with a root mean square of 6.19. On their own k-mesh, these sums have 0.23 states per eV and atom at the Fermi level.", "The resistivity times λ is 10.9 × 10⁻¹⁶ Ω m² at 27° from the normal to the bc plane, 12.4 at 12° from [1−11] and 17.6 at 12° from b, with a harmonic mean of 13.1."]}, "run_times": {"this_property": ["r²SCAN single point with band energies, 11 runs (11 atoms, 288 k-points): from 17 s (bands at 242 k-points) to 44 s (bands at 1,404 k-points) on 16 vCPUs (AMD EPYC), summing to 5.6 min.", "BoltzTraP2, band interpolation and Boltzmann transport, 3 runs (11 atoms, 6 bands): from 15 s (242 irreducible k-points) to 30 s (1,902 irreducible k-points) on 4 vCPUs (AMD EPYC), summing to 64 s.", "BoltzTraP2, band interpolation and Boltzmann transport (11 atoms, 6 bands, 5,617 irreducible k-points): 77 s on 32 vCPUs (AMD EPYC).", "Together these used 2.2 vCPU-hours."]}}